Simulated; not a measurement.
{"formula": "Cu2MgSiTe3S", "space_group": "Cm", "property": "point defect", "of": {"defect": "Te on S's site"}, "method": {"name": "r²SCAN+rVV10 supercell at one k-point, searched from several starting structures in PBEsol, corrected for its size, and set against HSE06's band edges", "program": "VASP 6.6.1, with our DFT code for the band edges and the permittivity, and pydefect 0.10.1 for the correction"}, "notes": ["Charges from +2 to −2 were calculated, in a supercell of 48 atoms whose images lie 10.9 Å apart. There, at one mean-value k-point, away from Γ, VASP relaxed 15 defect structures with PBEsol, and then, with r²SCAN+rVV10, the best at each charge that the defect held. A relaxation stops, often at its first step in the second functional, once it is predicted to gain under 4 meV more in the first or 8 meV in the second, and that gain is counted. One that runs out of steps may have up to 50 meV left. The size correction (after Kumagai and Oba) uses a static permittivity of 9.8 to 10.7 by axis.", "An electron that might trap itself beside it wasn't sought. Only the nearest neighbours are listed, so longer bonds may be left out.", "The remaining notes are on the crystal's structure and ground state.", "r²SCAN+rVV10 puts Cu's and Ag's filled d levels too high, so such a compound's gap is typically 0.6 to 1.1 eV too narrow, and can close."], "caution": "Some of these results are doubtful; see the notes after them.", "structure": {"cell": {"a": 8.384, "b": 8.391, "c": 6.968, "beta": 125.8}, "sites": [["Cu", "4b", 0, 0.225, 0], ["Mg", "2a", 0.4545, 0, 0.4455], ["Si", "2a", 0.0048, 0, 0.4664], ["Te", "2a", 0.6314, 0, 0.2041], ["Te", "4b", 0.1253, 0.2365, 0.7413], ["S", "2a", 0.0916, 0, 0.2256]], "relaxed_in": "r²SCAN+rVV10", "starting_structure": "a calculated one from the Open Quantum Materials Database"}, "values": {"host_band_gap_eV": 1.72, "stable_charges": [0], "transition_levels": [], "formation_energy_with_fermi_level_at_valence_band_top_eV": {"0": -0.33}, "formation_energy_with_fermi_level_in_mid_gap_eV": -0.33, "growth_for_these_energies": {"favours_the_defect": "most", "chemical_potentials_from_elements_at_0_K_eV": {"Te": -0.15, "S": -1.49}, "in_equilibrium_with": ["the phases into which the crystal would decompose, in its place", "solid MgS from the Materials Project", "solid MgTe from the Materials Project"]}, "opposite_growth": {"chemical_potentials_from_elements_at_0_K_eV": {"Te": -0.15, "S": -1.28}, "in_equilibrium_with": ["the phases into which the crystal would decompose, in its place", "solid Cu₄Si from our own calculations", "solid MgS from the Materials Project", "solid Si₂Te₃ from our own calculations", "solid Cu₃SiTe₄ from Alexandria", "solid Mg₂SiS₄ from the Materials Project"], "adds_to_formation_energy_eV": 0.21}}, "ground_state": {"method": "r²SCAN+rVV10", "program": "our DFT code", "energy_above_hull_meV_per_atom": 87, "magnetic_order": "none"}, "notes_on_the_results": {"notes": ["Its formation energy is below zero at every Fermi level, so either the crystal takes up this defect in bulk, or a competing phase that would limit it isn't listed.", "Aligned by the mean electrostatic potential, HSE06's valence-band top lies 0.47 eV below r²SCAN+rVV10's, and its conduction-band bottom 0.07 eV above r²SCAN+rVV10's, whose gap is 1.18 eV with the supercell's settings. These values leave out spin–orbit coupling, which narrows the ground state's gap by 0.08 eV. Unless it is said below, a deep level stays put while those edges move, so its depth changes by that edge's shift.", "The defect is neutral at every Fermi level, with no level in the gap.", "At a charge of 0, it has 1 Si at 2.51 Å, 2 Cu at 2.54 Å and 1 Mg at 2.76 Å, where S had 1 Si at 2.18 Å, 2 Cu at 2.28 Å and 1 Mg at 2.48 Å.", "These energies put the crystal 87 meV per atom above its competing phases of other formulas, so it is taken as level with them, which narrows the chemical potentials' range or fixes them.", "No growth is in equilibrium with so unstable a crystal. Its own atoms' chemical potentials are on average 0.09 eV higher than those that are used, and one element's may be many times that, which would shift the formation energies, but not the levels."], "on_the_method": {"known_error": "This sort of defect wasn't checked systematically, but donors' levels deeper than 0.1 eV were 0.4 eV from measured ones on average, and anion vacancies' 0.6 eV; formation energies were 0.5 eV off for Schottky and Frenkel pairs, nearly all in halides, and a like calculation of neutral oxygen vacancies was 0.8 eV off."}}, "run_times": {"this_property": ["Our DFT code, r²SCAN single point, 2 runs (8 atoms): 10 s (60 k-points) and 24 s (200 k-points) on 4 vCPUs (AMD EPYC).", "Our DFT code, r²SCAN single point with band energies, 2 runs (8 atoms, 60 k-points): 10 s (bands at 21 k-points) and 30 s (bands at 106 k-points) on 4 vCPUs (AMD EPYC).", "Our DFT code, HSE06 single point with band energies (8 atoms, 75 k-points, bands at 5 k-points): 2.0 min on 16 vCPUs (AMD EPYC).", "Our DFT code, r²SCAN single point with band energies (8 atoms, 100 k-points, bands at 4 k-points): 13 s on 4 vCPUs (AMD EPYC).", "Our DFT code, r²SCAN DFPT Γ-point phonons, permittivity and Born charges with their ground state (8 atoms, 120 k-points, further k-points of its own for the field's response): 71 s on 16 vCPUs (AMD EPYC).", "pydefect, finite-size charge corrections, 12 runs: 2 to 3 s each on 4 vCPUs (AMD EPYC), summing to 30 s.", "Its runs, timed or not, include those on the perfect crystal, and any on an element, but not those behind its hull of competing phases."]}}